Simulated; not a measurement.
{"subject": "Diffusion of one Cu adatom on Al(111) with Cu in a quarter of its top layer", "series": ["Adatoms on Al(111) with Cu in a quarter of its top layer, in which the adatom changes", "Cu adatoms on Al(111), with a solute in a quarter of its top layer, in which the solute changes"], "substrate": "The cell has Al₆₀Cu₄ and one adatom, in 11.28 × 11.28 Å at 60°, and is 22.4 Å high. It was cut from the fcc crystal (a = 3.990 Å in r²SCAN+rVV10), with close-packed rows along x, and its lowest 32 atoms are held. The added element's arrangement is a chosen model, p(2×2), and wasn't compared with others, such as mixed, clustered or misfitted ones. The clean slab was relaxed in each semilocal method, also from one random shake, which found nothing lower by over 0.02 eV. No other reconstruction was tried, whatever the real face does.", "method": {"r²SCAN+rVV10": "Plane-wave PAW in the DFT code, with a cutoff of 450 eV (the middle of a smooth one), 3 × 3 k-points centred on Γ, Gaussian smearing of 0.15 eV extrapolated to zero, and a dipole correction. Sites and saddles were run without spin, unless a test of each found a lower magnetic state. Each site and saddle is converged to 0.03 eV/Å on DFT's own forces, and each saddle's DFT curvature along its path is negative or nearly zero, unless a doubt says otherwise. Forces had an SCF tolerance of 1e-6 eV an atom, which is looser than the default. Each energy had the default, and the program's search for lower electronic states.", "PBEsol": "Converged in the same way at its own lattice constant (+0.6%), with a cutoff of 420 eV. Its points began at r²SCAN+rVV10's, and it had no search of its own for other sites or paths.", "RPBE": "Converged in the same way at its own lattice constant (+1.9%), with a cutoff of 420 eV. Its points began at r²SCAN+rVV10's, and it had no search of its own for other sites or paths.", "search": "The learned potential PET-MAD-S v1.6.0, corrected to this case's 25 r²SCAN+rVV10 points, proposed the structures. From 9 unlike places it found 4 sites and traced 6 paths between sites, and 2 exchanges with one surface atom, of which DFT followed the lowest if it came within about 0.6 eV of the hops. Every energy here is DFT's, but which sites a saddle joins, and the stability of each point in other directions, rest on that corrected potential.", "left_out": "The energies have no zero-point or thermal part, and no spin–orbit coupling. The cell is neutral, and the surface has no defects but those named."}, "known_errors": ["No measurement on a strained, capped, alloyed or partly covered metal was compared. Against 87 measured barriers on flat faces, mostly of metals, r²SCAN+rVV10's median error is 26% (0.08 eV), more often too high than too low, which misses our mark of 20%. Between cases that share an adatom or a substrate and differ by over 0.1 eV, it has the right order in 169 of 186 pairs, with a mean error of 47% of the mean difference. The measurements have errors too, and those of different laboratories sometimes differ severalfold. On the 67 that all three have, the median errors are 25% in r²SCAN+rVV10, 26% in PBEsol and 19% in RPBE.", "Against 26 measured adsorption energies of metal atoms, nearly all on metals, r²SCAN+rVV10's median error is 26% (0.53 eV; always guessing the measured median gives 15%), and it binds too strongly in 21. That misses our mark of 10%.", "A harder search from other starts, begun on another potential, was made for 24 random cases of this sort. It changed none of 31 barriers by over 0.03 eV, and 2 more had a value in only one of the searches. Rearranged structures are only met by chance, and it met one over 0.1 eV below the usual search's lowest in 1 of those cases. In one its lowest site was 1.6 eV (20%) higher.", "In 15 random cases on flat metals, two more layers with a finer k-mesh and more vacuum changed barriers by a mean of 0.01 eV (2% of their mean size) and at most 0.03 eV, and adsorption energies by a mean of 0.04 eV (1% or less of their mean size) and at most 0.14 eV. In 1 case the larger cell gave no barrier. In one more the two cells' lowest sites were unlike structures, 2.8 eV apart.", "In 11 random cases on flat metals, a wider cell changed barriers by a mean of 0.01 eV (3% of their mean size) and at most 0.07 eV, and adsorption energies by a mean of 0.04 eV (1% of their mean size) and at most 0.11 eV. In one more the two cells' lowest sites were unlike structures, 1.1 eV apart."], "meanings": "An adsorption energy is from the clean slab and the free atom, and is negative where the atom binds. A barrier for hopping is the highest saddle on the lowest route that was found from the adatom's lowest site to a copy of it, less that site's energy. A structure counts as rearranged, and not as a site, if an atom of the slab has left its place, or if the adatom lies over 2 Å below where it would touch the slab from above (by covalent radii). In an exchange the adatom takes a surface atom's place, and that atom becomes the adatom. Its barrier also counts from the lowest site.", "doubts": ["Some of these results are doubtful; see the notes after them."], "energies_eV": {"barrier for hopping, in the easiest direction": {"r²SCAN+rVV10": 0.831, "PBEsol": 0.931, "RPBE": 0.539}, "barrier for exchange with a surface atom": {"r²SCAN+rVV10": 0.326, "PBEsol": 0.314, "RPBE": 0.339}, "adsorption energy": {"r²SCAN+rVV10": -3.725, "PBEsol": -3.886, "RPBE": -2.778}}, "agreement_between_methods": ["The barrier for hopping spans 0.392 eV among these 3 methods, or 51% of their mean size.", "The adsorption energy spans 1.108 eV among these 3 methods, or 32% of their mean size.", "Of the easiest hop and exchange, exchange is lower in r²SCAN+rVV10, PBEsol and RPBE.", "They agree on the sign of each energy that more than one of them gives."], "rates_per_second": {"about": "At 25, 100, 250 and 400 °C, for crossing one copy of that saddle from the site that its barrier counts from, by transition-state theory with no tunnelling or recrossing. Every method takes r²SCAN+rVV10's prefactors, which treat the adatom alone, on a held slab, as a quantum harmonic oscillator. The prefactors haven't been checked against measurements, and an error of 0.1 eV in a barrier changes a rate 49-fold at 25 °C and 5.6-fold at 400 °C.", "hopping, in the easiest direction": {"prefactor": "4.6e12, 4.6e12, 4.5e12, 4.5e12 (from vibrations of 3.5, 4.8 and 6.3 THz at the site, and 4.9 and 4.9 THz across the saddle)", "r²SCAN+rVV10": "4.2e-2, 2.7e1, 4.5e4, 2.7e6", "PBEsol": "8.5e-4, 1.2e0, 4.9e3, 4.8e5", "RPBE": "3.6e3, 2.4e5, 2.9e7, 4.2e8", "fastest_over_slowest": "4.2e6, 2.0e5, 6.0e3, 8.6e2"}, "exchange with a surface atom": {"prefactor": "4.6e12, 4.6e12, 4.5e12, 4.5e12 (assumed to be that for hopping in the easiest direction, so these rates may be tenfold off or more)", "r²SCAN+rVV10": "1.4e7, 1.8e8, 3.3e9, 1.6e10", "PBEsol": "2.3e7, 2.6e8, 4.3e9, 2.0e10", "RPBE": "8.6e6, 1.2e8, 2.5e9, 1.3e10", "fastest_over_slowest": "2.6, 2.2, 1.7, 1.5"}}, "routes_in_r²SCAN+rVV10": {"barrier for hopping, in the easiest direction": "Routes of this height span the whole plane. On the corrected potential one of them has 4 moves, of 2.4, 2.4, 1.2 and 1.2 Å, and advances by (-2.8, -4.9) Å.", "barrier for exchange with a surface atom": "On the corrected potential the Cu atom that is pushed out ends 2.0 Å from where the adatom was."}, "sites_and_saddles_in_r²SCAN+rVV10": {"lowest site": {"nearest_neighbours_A": "1 Cu at 2.32, 1 Al at 2.35, 1 Al at 2.36, 1 Al at 2.61, 1 Al at 2.62, 1 Al at 2.66", "height_over_the_clean_slab's_outermost_atom_A": 0.7, "most_displaced_atom_of_the_slab": "Cu, by 0.92 Å, with its neighbours 1 Cu at 2.32, 2 Al at 2.41, 2 Al at 2.44, 2 Al at 2.61 Å", "adatom's_Hirshfeld_moment_muB": 0.0, "change_in_the_work_function_eV": 0.05, "atoms_around_the_adatom_A": "Cu 0.00 0.00 0.00; Cu 0.00 -2.05 -1.10; Al -1.53 1.73 -0.46; Al 1.54 1.73 -0.46; Al 2.34 -0.99 -0.62; Al -2.34 -0.99 -0.62; Al 0.00 0.45 -2.62; Al -1.46 -1.97 -3.05; Al 1.46 -1.97 -3.05; Al 0.00 4.04 -0.69; Al -2.77 0.51 -2.98; Al 2.77 0.51 -2.98; Al 1.53 -3.84 -0.62; Al -1.54 -3.84 -0.62"}, "saddle of the hop": {"energy_over_the_lowest_site_eV": 0.831, "place": "a bridge", "nearest_neighbours_A": "2 Al at 2.30, 1 Cu at 2.73", "height_over_the_clean_slab's_outermost_atom_A": 1.52, "most_displaced_atom_of_the_slab": "Al, by 0.28 Å", "adatom's_Hirshfeld_moment_muB": 0.0, "change_in_the_work_function_eV": -0.06, "adatom's_rough_share_of_the_motion_along_the_path": 0.88, "atoms_around_the_adatom_A": "Cu 0.00 0.00 0.00; Al 1.69 0.19 -1.55; Al -1.69 0.19 -1.55; Cu 0.00 -2.15 -1.68; Al 0.00 2.44 -1.33; Al 0.00 -0.63 -3.73; Al -2.88 -2.33 -1.51; Al 2.88 -2.33 -1.51"}, "saddle of the exchange": {"energy_over_the_lowest_site_eV": 0.326, "nearest_neighbours_A": "1 Cu at 2.32, 1 Al at 2.32, 1 Al at 2.39, 1 Al at 2.44, 1 Al at 2.58, 1 Al at 2.60", "height_over_the_clean_slab's_outermost_atom_A": -0.3, "most_displaced_atom_of_the_slab": "Cu, by 1.19 Å, with its neighbours 1 Al at 2.32, 1 Cu at 2.32, 1 Al at 2.39, 1 Al at 2.44, 1 Al at 2.58, 1 Al at 2.60 Å", "adatom's_Hirshfeld_moment_muB": 0.0, "change_in_the_work_function_eV": 0.0, "adatom's_rough_share_of_the_motion_along_the_path": 0.27, "atoms_around_the_adatom_A": "Cu 0.00 0.00 0.00; Cu 1.16 2.01 0.00; Al -1.35 -1.75 0.71; Al -1.15 0.32 -2.07; Al 1.86 -1.52 0.44; Al 1.75 0.33 -1.87; Al -2.37 1.02 0.30; Al 0.31 -2.07 -1.90; Al 0.31 2.84 -2.07; Al 3.40 1.16 0.44; Al -0.91 3.55 0.30; Al -2.48 -2.17 -1.90; Al 0.50 -3.88 0.35"}}, "clean_surface": {"work_function_eV": {"r²SCAN+rVV10": 4.12, "PBEsol": 4.08, "RPBE": 3.94}, "top_layer's_d_band_centre_from_the_Fermi_level_eV": {"r²SCAN+rVV10": {"Cu": -3.31}}}, "free_atom": {"moment_muB": {"r²SCAN+rVV10": 1.0, "PBEsol": 1.0, "RPBE": 1.0}}, "notes_on_the_results": {"doubts": ["At the lowest site one of the slab's atoms has moved by 0.9 Å, so the adatom is partly embedded or the surface has buckled under it."]}, "run_times": ["r²SCAN+rVV10 relaxation of a bulk metal in the DFT code (1 atoms): 7 s on 8 vCPUs (AMD EPYC).", "r²SCAN+rVV10 relaxation of a clean slab (64 atoms): 128 s on 16 vCPUs (AMD EPYC).", "search for sites and paths on the learned potential PET-MAD-S v1.6.0 (65 atoms): 700 s on 8 vCPUs (Intel Xeon).", "r²SCAN+rVV10 single points that steer the search in the DFT code, 6 runs (65 atoms): 10 to 20 s each on one H100.", "search for sites and paths on the learned potential PET-MAD-S v1.6.0, corrected to the DFT points so far, 3 runs (65 atoms): 231 to 428 s each on 8 vCPUs (Intel Xeon).", "r²SCAN+rVV10 points that settle a minimum, and its search for lower states, in the DFT code (65 atoms): 41 s on one H100.", "r²SCAN+rVV10 points that settle a saddle, and its search for lower states, in the DFT code, 2 runs (65 atoms): 30 to 37 s each on one H100.", "r²SCAN+rVV10 single point of a clean slab, with the search for lower states, in the DFT code (64 atoms): 20 s on one H100.", "r²SCAN+rVV10 states of a free atom in the DFT code (1 atoms): 31 s on 8 vCPUs (AMD EPYC).", "r²SCAN+rVV10 single points for the adatom's vibrations in the DFT code, 2 runs (65 atoms): 18 to 20 s each on one H100.", "PBEsol relaxation of a bulk metal in the DFT code (1 atoms): 5 s on 8 vCPUs (AMD EPYC).", "PBEsol relaxation of a clean slab, 2 runs (64 atoms): 9 to 14 s each on one H100.", "PBEsol single point of a clean slab, with the search for lower states, in the DFT code (64 atoms): 14 s on one H100.", "PBEsol states of a free atom in the DFT code (1 atoms): 11 s on 8 vCPUs (AMD EPYC).", "PBEsol points that settle a minimum, and its search for lower states, in the DFT code (65 atoms): 22 s on one H100.", "PBEsol points that settle a saddle, and its search for lower states, in the DFT code, 2 runs (65 atoms): 25 to 27 s each on one H100.", "RPBE relaxation of a bulk metal in the DFT code (1 atoms): 6 s on 8 vCPUs (AMD EPYC).", "RPBE relaxation of a clean slab, 2 runs (64 atoms): 8 to 20 s each on one H100.", "RPBE single point of a clean slab, with the search for lower states, in the DFT code (64 atoms): 14 s on one H100.", "RPBE states of a free atom in the DFT code (1 atoms): 11 s on 8 vCPUs (AMD EPYC).", "RPBE points that settle a minimum, and its search for lower states, in the DFT code (65 atoms): 49 s on one H100.", "RPBE points that settle a saddle, and its search for lower states, in the DFT code, 2 runs (65 atoms): 26 to 56 s each on one H100."]}